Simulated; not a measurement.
{"formula": "C5H5Cs", "space_group": "Pnma", "property": "relaxed structure and formation energy", "method": {"name": "r²SCAN+rVV10", "program": "dft", "known_error": "On molecular and organic crystals with hydrogen in our tests, none with a Hubbard U, it put 14 formation energies 0.1 eV per atom below their measured enthalpies, and made volumes 5% too small, on average. Its competing phases and elements may have used one too. Put on one zero, their energies agreed within 0.13 meV per atom in nine of ten, but about one magnetic run in fifty ended in another state."}, "notes": ["The hull is built from a list of measured and predicted phases of these elements, in the same method. Most of those were relaxed by a learned potential and then loosely by DFT, which in a few left the potential's cell as it was.", "The formation energy leaves out zero-point energy, which matters with so much hydrogen.", "An organic compound can lie far above the hull and still keep, since its bonds change only over high barriers.", "The groups are judged by their atoms' distances, and leave out bonds to metals.", "A label such as C1 counts that element's sites, in the structure's order.", "The formation energy is relative to bcc Cs, graphite and H₂ molecules.", "Our list of phases has no other structure of this formula, so none was compared.", "The gap in r²SCAN+rVV10 is typically 20 to 30% too narrow, by our tests."], "structure": {"cell": {"a": 11.371, "b": 8.57, "c": 5.498}, "sites": [["Cs", "4c", 0.138, 0.25, 0.0188], ["C", "4c", 0.4265, 0.25, 0.0635], ["C", "8d", 0.1026, 0.6165, 0.7011], ["C", "8d", 0.1498, 0.6675, 0.9252], ["H", "4c", 0.4588, 0.25, 0.8786], ["H", "8d", 0.0904, 0.4975, 0.6394], ["H", "8d", 0.1796, 0.5954, 0.075]], "relaxed_in": "r²SCAN+rVV10", "before_relaxation": {"source": "a measured one from the Crystallography Open Database", "space_group": "Pnma", "cell": {"a": 11.366, "b": 8.865, "c": 5.72}, "sites": [["Cs", "4c", 0.1371, 0.25, 0.0169], ["C", "4c", 0.4258, 0.25, 0.0712], ["C", "8d", 0.1042, 0.6211, 0.7036], ["C", "8d", 0.1527, 0.6703, 0.9177], ["H", "4c", 0.4637, 0.25, 0.9038], ["H", "8d", 0.0925, 0.5085, 0.6518], ["H", "8d", 0.1834, 0.6007, 0.0531]]}}, "values": {"formation_energy_eV_per_atom": -0.142, "energy_above_hull_meV_per_atom": 49, "cohesive_energy_eV_per_atom": 4.78, "band_gap_eV": 4.3, "gap_is_direct": false, "least_direct_gap_eV": 4.32, "density_g_per_cm3": 2.45, "volume_Å3_per_atom": 12.18, "magnetic_order": "none", "covalent_groups_of_non_metals_per_formula_unit": {"C5H5": 1}, "dimensions_of_bonding": 1, "is_polar": false, "nearest_neighbours_Å": {"C–H": 1.08, "Cs–C": 3.29}, "neighbours": {"Cs": "17 C at 3.29 to 4.12 Å [8 more C at 4.91 to 5.02 Å]", "C1": "1 H at 1.08 Å, 2 C at 1.41 Å (C–C–C 108°) and 3 Cs (1 at 3.29, 1 at 3.33 and 1 at 4.00 Å)", "C2 and C3": "1 H at 1.08 Å, 2 C at 1.41 Å (C–C–C 108°) and 3 Cs at 3.32 to 3.62 Å", "H1, H2 and H3": "1 C at 1.08 Å"}, "lowest_mixture_of_other_formulas": [{"formula": "CH4", "space_group": "I-43m", "share_of_atoms": 0.527, "formation_energy_eV_per_atom": -0.258, "structure_is_from": "the Materials Project"}, {"formula": "CsC6", "space_group": "P6_3/mmc", "share_of_atoms": 0.407, "formation_energy_eV_per_atom": -0.088, "structure_is_from": "OQMD"}, {"formula": "CsH", "space_group": "Pm-3m", "share_of_atoms": 0.066, "formation_energy_eV_per_atom": -0.3, "structure_is_from": "the Materials Project"}], "energy_above_that_mixture_meV_per_atom": 49}, "measured": ["Measured at 298 K: a = 11.366 Å, b = 8.865 Å and c = 5.720 Å (Dinnebier et al., Acta Crystallographica C, 1997; COD 2006237). The relaxed volume is 7.0% smaller. In the measured cell, the relaxed fractional coordinates put every atom but H within 0.06 Å of its measured place, and every H within 0.16 Å. A measured place of H is often rough, above all where it was found with X-rays, which hardly see H and put it too near the atom that it is bonded to.", "Measured: volume 13.10 Å³/atom (298 K, diffraction)."], "notes_on_the_results": {"notes": ["DFT reaches this structure both by itself and after a learned potential has taken the relaxation's first steps. No distortion of lower symmetry was looked for, except any that an order of spins or orbitals brings, so the crystal may be unstable against one.", "Its volume ends 7% smaller than in the measured structure from which it began. The calculation leaves out thermal and zero-point expansion.", "The strongest bonds, judged by their lengths, form chains, and the shortest contact between those is H–H at 2.57 Å. Between atoms other than H it is Cs–C at 3.62 Å.", "The CsH in the mixture lies 7 meV per atom below a measured form, which is in space group Fm-3m (COD 9008622).", "The relaxed crystal is itself among the listed phases, and the Materials Project or the COD lists a sample in its space group.", "No moments survive from a start with parallel spins.", "The band gap is indirect, from the zone-boundary point k = (0.5, 0, 0) to Γ. At their nearest, the two edges' k-points lie 0.28 Å⁻¹ apart. The least direct gap lies at a point near k = (0, 0, 0.08). Here k is in the reciprocal axes of the conventional cell."]}, "run_times": {"relaxation_and_ground_state": ["The learned potential PET-MAD, first guess at the structure, which DFT may not use (44 atoms): 22 s on 4 vCPUs (AMD EPYC).", "r²SCAN+rVV10 single point, 3 runs (44 atoms): from 8 s (16 k-points, spin-polarised) to 12 s (90 k-points) on 16 vCPUs (AMD EPYC), summing to 30 s.", "r²SCAN+rVV10 relaxation, 2 runs (44 atoms): 9 s (12 k-points, 6 steps) and 15 s (16 k-points, 8 steps) on 16 vCPUs (AMD EPYC).", "r²SCAN+rVV10 single point with band energies, 3 runs (44 atoms, 24 k-points): from 9 s (bands at 12 k-points) to 13 s (bands at 43 k-points) on 16 vCPUs (AMD EPYC), summing to 34 s.", "Together these used 25 vCPU-minutes."]}}